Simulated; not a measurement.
{"formula": "C14H11CsO4", "space_group": "C2/c", "property": "refractive index and optical absorption", "method": {"name": "r²SCAN+rVV10 by independent particles, moved to HSE06's gap, without excitons, local fields, phonons or spin–orbit coupling", "program": "dft", "known_error": "In our tests on 54 crystals with direct gaps over 1.2 eV, it missed the refractive index measured below the gap by 3% on average, while Abbe numbers were about a quarter too high, and absorption near the edge was often only half the measured."}, "notes": ["Local fields would lower the index and the absorption most for light polarised perpendicular to its layers. In our tests on four layered semiconductors, that index less the one within the layers was 0.2 to 0.6 too high, so a large birefringence may be half the real one, and a small one many times too small or of the wrong sign.", "Coordinates of k are in the reciprocal axes of the conventional cell.", "The remaining notes are on the crystal's structure and ground state.", "The gap in r²SCAN+rVV10 is typically 20 to 30% too narrow, by our tests."], "structure": {"cell": {"a": 28.541, "b": 6.985, "c": 6.719, "beta": 100.69}, "sites": [["Cs", "4e", 0, 0.2264, 0.25], ["H", "4e", 0, 0.666, 0.25], ["H", "8f", 0.1033, 0.4402, 0.5253], ["H", "8f", 0.1448, 0.0414, 1.0088], ["H", "8f", 0.1862, 0.4524, 0.4658], ["H", "8f", 0.2285, 0.0563, 0.9551], ["H", "8f", 0.2494, 0.2608, 0.6848], ["C", "8f", 0.0694, 0.2288, 0.8098], ["C", "8f", 0.1191, 0.2394, 0.7706], ["C", "8f", 0.1308, 0.3554, 0.6179], ["C", "8f", 0.1545, 0.1306, 0.891], ["C", "8f", 0.1775, 0.3623, 0.5853], ["C", "8f", 0.2011, 0.1388, 0.8594], ["C", "8f", 0.2127, 0.2544, 0.7069], ["O", "8f", 0.0392, 0.3474, 0.7065], ["O", "8f", 0.0589, 0.114, 0.9346]], "relaxed_in": "r²SCAN+rVV10", "starting_structure": "a measured one from the Crystallography Open Database"}, "values": {"refractive_index_at_long_wavelengths": 1.73, "electronic_permittivity": 2.98, "refractive_index_at_589_nm": 1.77, "refractive_index_at_589_nm_by_polarisation": {"along b": 1.67, "nearly perpendicular to the ab plane": 1.71, "at 10° from a": 1.91}, "birefringence_at_long_wavelengths": 0.207, "birefringence_at_589_nm": 0.237, "abbe_number": 24, "onset_of_direct_absorption_at_1_per_μm_eV": 4.87, "onset_above_band_gap_eV": 0.1, "onset_of_direct_absorption_at_10_per_μm_eV": 4.95, "direct_absorption_at_589_nm_per_μm": 0, "efficiency_of_an_ideal_solar_cell_0.5_μm_thick_by_direct_absorption_percent": 0.0}, "ground_state": {"method": "r²SCAN+rVV10", "program": "dft", "energy_above_hull_meV_per_atom": 146, "magnetic_order": "none"}, "notes_on_the_results": {"notes": ["Every transition is moved up by 0.76 eV, which makes the least direct gap 4.78 eV, as in HSE06. That is also its band gap.", "The transition across r²SCAN+rVV10's least direct gap, at a point near k = (0.83, 0, 0.06), is weak: its Kane energy 2|p|²/m is 0.05 eV, as a mean over polarisations. That is summed over the 2 transitions within about 0.03 eV of the lowest. The first transition at that point whose mean Kane energy is 1 eV or more lies 0.46 eV higher.", "Some polarisation reaches 1 per μm at 4.85 eV, and at 4.93 eV all of them do, a spread of 0.09 eV. The first polarisation lies along b and the last nearly perpendicular to the ab plane, 90° apart.", "Up to 12 eV, the mean ε₂, smoothed, has peaks of 5.7 at 5.4 eV, 5.3 at 6.1 eV, 1.2 at 8.0 eV and 1.3 at 8.7 eV.", "The onsets share the error of HSE06's gap. In our tests on crystals other than halides to which it gave 4 to 6 eV, HSE06 missed 14 measured band gaps by 0.4 eV on average, nearly always too narrow, and 28 edges of absorption by as much, either way."]}, "run_times": {"this_property": ["HSE06 single point with band energies (60 atoms, 9 k-points, bands at 6 k-points): 57 s on 16 vCPUs (AMD EPYC).", "r²SCAN+rVV10 single point with independent-particle optics, 2 runs (60 atoms, 25 k-points): 26 s (1 k-point for the optics, 94 empty bands) and 5.3 min (153 empty bands) on 16 vCPUs (AMD EPYC).", "Together these used 1.8 vCPU-hours."]}}